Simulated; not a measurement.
{"formula": "Sc2NiAs2", "space_group": "P6_3/mmc", "property": "orbital make-up of the electronic states", "method": {"name": "r²SCAN, with Löwdin's projections of the states", "program": "our DFT code", "known_error": "In our tests on 61 crystals, our DFT code and VASP agreed within 0.05 eV on a centre and 1 point on a share nine times in ten, but another choice of orbitals often changes a share by 10 to 60% of itself, and typically moves a centre by 0.1 eV, or by 0.3 for an early metal's d and 0.7 for a metal's p."}, "notes": ["Our DFT code projects the states on free atoms' orbitals, made orthogonal by Löwdin's method, and our own script averages over energy, so counts and shares are approximate.", "A shell's centre is the mean energy of the middle 80% of its filled states, over all its element's atoms, and its marks are the means around their 10% and 90% points. Its count includes its share of the bonds, so a formally empty shell has one too.", "Energies are from the Fermi level, and states are counted down to −12 eV, or −17 for Sc 3d, As 4s and As 4p. A shell may have gaps between its marks, so its centre is a mean and needn't be a level. Weight in a distant band can pull a mark far out, and the centre too.", "Densities of states are of both spins, and are converged to about 5%, except beside narrow peaks and in dips. Those at the Fermi level are averaged over about 0.1 eV, so beside a steep edge they take in its tail.", "The rest of the states lies in shells that aren't named, such as most elements' outer s, or in no orbital, as between the atoms. Most metals' empty p shells aren't projected on, so their neighbours' counts and shares take in part of that weight.", "The d shell of Sc is wide enough to take in part of the neighbours' states, so its weight in the filled states and at the Fermi level can be too high."], "structure": {"cell": {"a": 3.951, "c": 13.141}, "sites": [["Sc", "4f", "1/3", "2/3", 0.6162], ["Ni", "2b", 0, 0, 0.25], ["As", "2a", 0, 0, 0], ["As", "2c", "1/3", "2/3", 0.25]], "relaxed_in": "r²SCAN", "starting_structure": "a calculated one from the Alexandria database"}, "values": {"filled_shells": {"Sc 3d": {"electrons_per_atom": 1.8, "centre_eV": -2.63, "lower_mark_eV": null, "upper_mark_eV": -0.6}, "Ni 3d": {"electrons_per_atom": 8.9, "centre_eV": -1.93, "lower_mark_eV": -3.9, "upper_mark_eV": -0.7}, "As 4s": {"electrons_per_atom": 1.6, "centre_eV": -11.49, "lower_mark_eV": -12.5, "upper_mark_eV": -9.6}, "As 4p": {"electrons_per_atom": 4.1, "centre_eV": -3.51, "lower_mark_eV": -5.5, "upper_mark_eV": -1.3}}, "states_at_the_fermi_level_per_eV_per_atom": 0.25, "mean_states_per_eV_per_atom_in_ranges_from_the_fermi_level": {"−1.5 to 0 eV": 0.61, "−0.3 to 0 eV": 0.17, "0 to 0.3 eV": 0.37, "0 to 1.5 eV": 0.41}, "shares_at_the_fermi_level_percent": {"Sc 3d": 65, "Ni 3d": 18, "As 4p": 9, "the rest": 8}, "states_at_the_fermi_level_per_eV_per_atom_of_its_element": {"Sc 3d": 0.4, "Ni 3d": 0.22, "As 4s": 0.001, "As 4p": 0.056}}, "ground_state": {"method": "r²SCAN", "program": "our DFT code", "energy_above_hull_meV_per_atom": 34, "magnetic_order": "none"}, "notes_on_the_results": {"notes": ["Part of Sc 3d lies far down, among the s bands, which pull its lower mark down to −7.4 eV, so that isn't given as a value.", "Within 1.5 eV of the Fermi level the density of states, per eV and atom and averaged over about 0.1 eV, is highest (1.34) at −0.65 eV. It stays above half of that from −0.88 to −0.48 eV. Within 1.5 eV of the Fermi level it is lowest (0.15) at +1.05 eV."]}, "run_times": {"this_property": ["Our DFT code, r²SCAN single point with density of states (10 atoms, 300 k-points, 1,805-point k-mesh for the density of states): 14 s on 16 vCPUs (AMD EPYC)."]}}